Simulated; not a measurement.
{"formula": "Ti5GaSn3", "space_group": "P6_3/mcm", "property": "orbital make-up of the electronic states", "method": {"name": "r²SCAN, with Löwdin's projections of the states", "program": "our DFT code", "known_error": "In our tests on 61 crystals, our DFT code and VASP agreed within 0.05 eV on a centre and 1 point on a share nine times in ten, but another choice of orbitals often changes a share by 10 to 60% of itself, and typically moves a centre by 0.1 eV, or by 0.3 for an early metal's d and 0.7 for a metal's p."}, "notes": ["Our DFT code projects the states on free atoms' orbitals, made orthogonal by Löwdin's method, and our own script averages over energy, so counts and shares are approximate.", "A shell's centre is the mean energy of the middle 80% of its filled states, over all its element's atoms, and its marks are the means around their 10% and 90% points. Its count includes its share of the bonds, so a formally empty shell has one too.", "Energies are from the Fermi level, and states are counted down to −17 eV. A shell may have gaps between its marks, so its centre is a mean and needn't be a level. Weight in a distant band can pull a mark far out, and the centre too.", "Densities of states are of both spins, and are converged to about 5%, except beside narrow peaks and in dips. Those at the Fermi level are averaged over about 0.1 eV, so beside a steep edge they take in its tail.", "The rest of the states lies in shells that aren't named, such as most elements' outer s, or in no orbital, as between the atoms. Most metals' empty p shells aren't projected on, so their neighbours' counts and shares take in part of that weight.", "These states are calculated without spin–orbit coupling, which would split Sn 5p."], "caution": "The crystal's structure or ground state is in some doubt; see the notes after the results.", "values": {"filled_shells": {"Ti 3d": {"electrons_per_atom": 3.0, "centre_eV": -1.4, "lower_mark_eV": -4.4, "upper_mark_eV": -0.3}, "Ga 4s": {"electrons_per_atom": 1.2, "centre_eV": -6.71, "lower_mark_eV": -9.3, "upper_mark_eV": -3.2}, "Ga 4p": {"electrons_per_atom": 2.3, "centre_eV": -3.22, "lower_mark_eV": -7.9, "upper_mark_eV": -0.7}, "Sn 5s": {"electrons_per_atom": 1.4, "centre_eV": -7.87, "lower_mark_eV": -9.4, "upper_mark_eV": -4.7}, "Sn 5p": {"electrons_per_atom": 3.1, "centre_eV": -2.87, "lower_mark_eV": -5.6, "upper_mark_eV": -1.2}}, "states_at_the_fermi_level_per_eV_per_atom": 0.68, "mean_states_per_eV_per_atom_in_ranges_from_the_fermi_level": {"−1.5 to 0 eV": 0.84, "−0.3 to 0 eV": 0.79, "0 to 0.3 eV": 0.62, "0 to 1.5 eV": 0.85}, "shares_at_the_fermi_level_percent": {"Ti 3d": 86, "Sn 5p": 5, "Ga 4p": 4, "the rest": 5}, "states_at_the_fermi_level_per_eV_per_atom_of_its_element": {"Ti 3d": 1.05, "Ga 4s": 0.007, "Ga 4p": 0.25, "Sn 5s": 0.007, "Sn 5p": 0.099}}, "structure": {"cell": {"a": 8.217, "c": 5.557}, "sites": [["Ti", "4d", "1/3", "2/3", 0], ["Ti", "6g", 0.2668, 0, 0.25], ["Ga", "2b", 0, 0, 0], ["Sn", "6g", 0.6116, 0, 0.25]], "relaxed_in": "r²SCAN", "starting_structure": "a calculated one from the Alexandria database"}, "ground_state": {"method": "r²SCAN", "program": "our DFT code", "energy_above_hull_meV_per_atom": 0, "magnetic_order": "antiferromagnetic"}, "notes_on_the_results": {"notes": ["Within 1.5 eV of the Fermi level the density of states, per eV and atom and averaged over about 0.1 eV, is highest (1.63) at +1.40 eV. Within 1.5 eV of the Fermi level it is lowest (0.49) at +0.45 eV.", "The remaining notes are on the crystal's structure and ground state.", "DFT often gives a metal weak moments that the real one lacks, so this one's may not be real."]}, "run_times": {"this_property": ["Our DFT code, r²SCAN single point with density of states (36 atoms, 100 k-points, 486-point k-mesh for the density of states, spin-polarised): 5.0 min on 16 vCPUs (AMD EPYC)."]}}